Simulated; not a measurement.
{"formula": "KTlUCl6", "space_group": "P-31c", "property": "relaxed structure and formation energy", "method": {"name": "r²SCAN+U (U = 1 eV on uranium)", "program": "dft", "known_error": "On oxides and halides of Ce and uranium in our tests, it missed measured formation enthalpies by 0.04 eV per atom on average."}, "notes": ["A learned potential took the relaxation's first steps, and DFT finished it. No distortion of lower symmetry was looked for, except any that an order of spins or orbitals brings, so the crystal may be unstable against one.", "The values with spin–orbit coupling rest on a further run, with no atom moved and the spins started along c. All the others leave it out.", "The hull is built from a list of measured and predicted phases of these elements, in the same method. Most of those were relaxed by a learned potential and then loosely by DFT, which in a few left the potential's cell as it was.", "The energies of the metals with a U, and of O₂, F₂ and Cl₂, each have a shift that is fitted to measured formation enthalpies.", "The formation energy is relative to bcc K, hcp Tl, uranium's fitted energy and Cl₂'s fitted energy.", "Our list of phases has no other structure of this formula, so none was compared.", "The moments on uranium are the spins alone, without the orbital moment, which opposes the spin and is usually as large or larger. The real moments on uranium, and their order, may be quite different, or they may vanish.", "Uranium has no stable isotope, so this crystal is radioactive.", "The formation energy isn't corrected for spin–orbit coupling.", "In our tests on UO₂, CeO₂ and CeF₃, the gap in r²SCAN+U was about 1 to 3 eV too narrow (against the measured gaps in Chen and Kaltsoyannis, J. Phys. Chem. C 126, 11426, 2022; Lukens et al., Chemical Science, 2023; and Itoh et al., Journal of Luminescence, 2009).", "With spin–orbit coupling a gap in r²SCAN+U is usually too narrow, so it needn't be nearer the real one than the gap without.", "r²SCAN+U can choose the wrong magnetic order, or give one to a crystal that really has none."], "caution": "Some of these results are doubtful; see the notes after them.", "values": {"formation_energy_eV_per_atom": -1.954, "energy_above_hull_meV_per_atom": 19, "band_gap_eV": 1.83, "gap_is_direct": false, "least_direct_gap_eV": 1.88, "density_g_per_cm3": 3.62, "volume_Å3_per_atom": 35.38, "magnetic_order": "ferromagnetic", "kind_of_order_is_decided_in_this_method": false, "net_moment_μB_per_formula_unit": 2.0, "band_gap_with_spin_orbit_eV": 1.47, "dimensions_of_bonding": 3, "is_polar": false, "nearest_neighbours_Å": {"U–Cl": 2.64, "K–Cl": 3.14, "Tl–Cl": 3.23}, "neighbours": {"K": "6 Cl at 3.14 Å [KCl₆ octahedron, angles 72 to 99°]", "Tl": "6 Cl at 3.23 Å [TlCl₆ octahedron, angles 83 to 97°]", "U": "6 Cl at 2.64 Å [UCl₆ octahedron]", "Cl": "1 U at 2.64 Å, 1 K at 3.14 Å and 1 Tl at 3.23 Å"}, "lowest_mixture_of_other_formulas": [{"formula": "K2UCl6", "space_group": "P2_1/c", "share_of_atoms": 0.5, "formation_energy_eV_per_atom": -2.212, "structure_is_from": "Alexandria"}, {"formula": "Tl2UCl6", "space_group": "P2_1/c", "share_of_atoms": 0.5, "formation_energy_eV_per_atom": -1.733, "structure_is_from": "Alexandria"}], "energy_above_that_mixture_meV_per_atom": 19}, "structure": {"cell": {"a": 7.672, "c": 12.493}, "sites": [["K", "2c", "1/3", "2/3", 0.25], ["Tl", "2b", 0, 0, 0], ["U", "2d", "2/3", "1/3", 0.25], ["Cl", "12i", 0.049, 0.387, 0.6288]], "relaxed_in": "r²SCAN+U (U = 1 eV on uranium)", "before_relaxation": {"source": "a calculated one from the Alexandria database", "space_group": "P-31c", "cell": {"a": 7.727, "c": 12.83}, "sites": [["K", "2c", "1/3", "2/3", 0.25], ["Tl", "2b", 0, 0, 0], ["U", "2d", "2/3", "1/3", 0.25], ["Cl", "12i", 0.0527, 0.3882, 0.6322]]}}, "notes_on_the_results": {"notes": ["Through its 6 Cl, Tl shares corners with 6 U. Through its 6 Cl, U shares corners with 6 Tl. That count leaves out K.", "The magnetic order is undecided, since the lowest states are too close to rank with confidence. The spins lie 7.7 Å or more apart and hardly couple, so they would be paramagnetic at all but the lowest temperatures.", "The gap depends on the order: in r²SCAN+U and on the same k-points, another state, with opposed spins and no net moment, has a gap that is 0.07 eV wider.", "Occupations of the f shells' natural orbitals, out of 1 for each spin, with U = 1 eV on uranium: U, majority 1.00 × 2, 0.14 × 2, 0.07, 0.04 × 2 and minority 0.09 × 3, 0.04 × 2, 0.03, 0.00. These 5f orbitals are found without spin–orbit coupling, which would mix them, so the real states are combinations of them.", "The electrons with a U may settle in several states, and this is the lowest that a search found in this cell.", "The band gap is indirect, from Γ to M. Both edges of the gap belong to the majority spin. The least direct gap within one spin lies at Γ."]}, "run_times": {"relaxation_and_ground_state": ["The learned potential PET-OMat, first guess at the structure, which DFT may not use (18 atoms): 18 s on 4 vCPUs (AMD EPYC).", "r²SCAN+U single point, 8 runs (18 atoms): from 14 s (12 k-points, light settings) to 63 s (32 k-points, spin-polarised, light settings) on 4 vCPUs (Intel Xeon), summing to 5.7 min.", "r²SCAN+U single point, 3 runs (36 atoms, spin-polarised, light settings): from 21 s (6 k-points) to 54 s (16 k-points) on 16 vCPUs (Intel Xeon), summing to 98 s.", "r²SCAN+U search for the lowest filling of the orbitals, 2 runs (18 atoms, 2×2×2 k-mesh, spin-polarised, light settings): 27 to 29 s each on 4 vCPUs (Intel Xeon).", "r²SCAN+U relaxation, 3 runs (18 atoms, spin-polarised): from 71 s (75 k-points, 2 steps) to 2.6 min (18 k-points, 8 steps) on 16 vCPUs (Intel Xeon), summing to 6.0 min.", "r²SCAN+U single point with band energies, 3 runs (18 atoms, spin-polarised): from 10 s (12 k-points, bands at 10 k-points) to 59 s (75 k-points, bands at 25 k-points) on 16 vCPUs, summing to 1.7 min.", "r²SCAN+U+SOC single point with band energies, 2 runs (18 atoms, 12 k-points): 2.9 min (bands at 10 k-points) and 30 min (with a search for the band edges over many further k-points) on 16 vCPUs (Intel Xeon).", "Together these used 12 vCPU-hours."]}}